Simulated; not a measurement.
{"subject": "A step of wet etching: the Si–H bond of Si(GeH₃)(SiH₃)(OH)–H, attacked in water by F⁻, with 3 further water molecules", "context": "The cluster is a free molecule that stands for one site of SiGe, with no lattice to hold it. The etchant is met in ammonium fluoride and buffered HF. Clusters and etchants are crossed systematically, so this needn't be a workable etch, and one step's rate isn't a film's etch rate.", "cluster_smiles": "O[Si:1]([SiH3])([GeH3])[H:2]", "etchant_smiles": "[F-:3]", "numbered_atoms": "1 is the centre, 2 leaves it, and 3 or an atom like it attacks. Protons on N, O, S and halogens are free to move, so the names are of the starting forms.", "total_charge": -1, "method": {"search": "A learned potential (OrbMol-v2), with a correction for the solvent that we fitted to DFT, searched at random for the complexes, intermediates and saddles, with protons passing directly or by way of the other molecules. It kept only paths on which the named etchant breaks the named bond, though a water may bind the centre too, and which leave the cluster's other bonds whole. So an attack by another of the molecules, on another bond or on a capping group may be faster. Most of that search ran on a quicker network that we taught to copy the potential, which then refined the lowest. All structures are closed shells, so no path by way of radicals, or of the solid's own electrons and holes, was searched.", "structures_and_vibrations": "B3LYP-D4 in PySCF, in a C-PCM continuum of water with SMD's radii (but at least 2 Å for metals), then converged the lowest candidates, followed each saddle downhill to both its ends by relaxations in short steps, and gave the vibrations, by differences of its forces. Its basis is def2-SVP on H to F, and def2-TZVP on heavier atoms without the main groups' f functions, with diffuse functions on N, chalcogens and halogens. Every structure, vibration and energy here is from DFT or beyond. ", "energies": "Final energies are single points by PySCF, in the def2-TZVPD basis with density fitting, in SMD's continuum of water at 25 °C, with SMD18's radii for Br and I and at least 2 Å for each metal. Elements past Kr have def2's scalar-relativistic core potentials, and there is no other relativity, no spin–orbit coupling and no counterpoise correction. The second continuum is C-PCM, with 1.2 times the van der Waals radii (1.32 Å for H, and at least 2.4 Å for metals) and no surface tensions. The values in a vacuum are on the same structures. There most ions with two or more negative charges don't bind their last electrons, which only the basis holds in. CCSD(T) is a composite estimate of its basis limit in a vacuum, with ωB97M-V's solvation energy added: Hartree–Fock in quadruple zeta, MP2's correlation extrapolated from triple and quadruple zeta (both by PySCF), and Psi4's DLPNO-CCSD(T) less its local MP2 in triple zeta, with its normal cut-offs, but for a tight one on pairs and looser ones on triples. The bases are jun-cc-pV(n+d)Z for H, B to F and Al to Cl, cc-pwCVnZ for the d block, and aug-cc-pwCVnZ less its highest diffuse shell for the heavier p block, with core potentials from Cu on. The d block's outer cores and the heavier p block's d shells are correlated, and other cores are frozen. On 14 small reactions of ours, the local approximation was 0.014 eV (0.6% of their mean size) from canonical CCSD(T) on average, and at most 0.04 eV (3%), and bound every complex a little too weakly.", "charges_and_bond_orders": "Charges, Wiberg's bond orders (both in intrinsic atomic orbitals) and frontier levels are ωB97M-V's in SMD. Atoms are numbered by their lines in that point's own structure, and angles are in degrees.", "free_energies": "A free energy adds to each method's energy the zero-point and thermal terms of a rigid rotor and harmonic oscillator, with Grimme's free-rotor entropy for soft modes, at 1 mol/L. Each state is the lowest arrangement that was found for it, with no symmetry number or entropy of conformers, so values are for one bond. Changes of conformer and of hydrogen bonds, the moves of protons away from an intermediate's centre or within the reactants' and products' complexes, and a metal's uptake of water are all taken to be fast.", "barriers_and_rates": "The barrier is the largest rise in free energy along the path, from the separate reactants, their complex, or any intermediate that is reached before that rise's top. B3LYP-D4, with estimated thermal terms, judges which minima off the path are so reached. But where such a minimum seemed deep enough to raise the barrier, and its way in lay within about 30 kJ/mol of that top, ωB97M-V at 25 °C settles it for all methods. Every method's barrier is along the path that is lowest by ωB97M-V, which needn't be its own lowest. Rates are Eyring's, with no tunnelling or recrossing. The continuum is that of pure water at 25 °C at every temperature, which is a rough stand-in for a hot or concentrated bath, and its own entropy is counted in the energy. Bringing molecules together costs a gas's entropy here, so a barrier from the separate reactants probably grows too fast with temperature, by roughly 15 kJ/mol in 100 K, and these rates give no reliable activation energy."}, "known_errors": "These calculations missed their check against measurements, in every method. On 31 measured rates of molecules in water, ωB97M-V's barriers are 13 kJ/mol (17%) off on average, which is over a hundredfold in rate. It orders 49 of 53 clearly different pairs of molecules' rates rightly, but its differences are about as far off as the measured ones are large. Against 19 etch rates of Si, Ge and their compounds, each taken as one site's barrier, it's 27 kJ/mol (30%) off, and orders only 16 of 21 clear pairs rightly, so it doesn't predict selectivities. Its 22 activation energies are 30 kJ/mol (51%) too low on average. No molecule tested an oxidation, fluoride's attack on Si, or any bond of Si or Ge but Si–O, and nothing tested HfO₂, ZrO₂, a low-k film or any III–V compound but AlN. For Si–Si and Si–H bonds, ωB97M-V's barriers are 4 kJ/mol (5%) off on average against five etch rates of silicon, in baths with no oxidant. In our own tests, three new searches in place of the one, with an earlier and less thorough way of following them up, moved 102 barriers by 4 kJ/mol (6%) on average, 13 of them by over 10, and by at most 26. Converging and vibrating the structures again in a triple-zeta basis on every atom moved 21 smaller cases' barriers by 1.2 kJ/mol (1.4%) on average, and by at most 4. The forces leave out the grid's response. Adding it, on a finer grid, moved 34 structures' free energies by 0.3 kJ/mol on average (0.4% of a typical barrier), and by at most 3.", "separate_reactants": {"about": "The zero of every level is the cluster alone at 1 mol/L, and the etchant together with its waters at 1 mol/L, each in the continuum.", "cluster": {"centre": "Si2", "centre's_charge": 0.74, "centre's_neighbours": [{"atoms": "Si2–H6", "group": "H, which leaves", "length_ang": 1.485, "bond_order": 0.93, "charge": -0.14}, {"atoms": "Si2–O1", "group": "OH", "length_ang": 1.676, "bond_order": 0.74, "charge": -0.91, "hydrogen_bonds_accepted": 0, "angle_from_the_leaving_atom": 104}, {"atoms": "Si2–Si3", "group": "SiH₃", "length_ang": 2.354, "bond_order": 0.96, "charge": 0.35, "angle_from_the_leaving_atom": 109}, {"atoms": "Si2–Ge4", "group": "GeH₃", "length_ang": 2.399, "bond_order": 0.95, "charge": 0.18, "angle_from_the_leaving_atom": 109}], "highest_filled_eV": -9.177, "lowest_empty_eV": 0.84}, "etchant_with_its_waters": {"molecules": "F⁻ + 3 H₂O", "highest_filled_eV": -11.043, "imaginary_modes_counted_as_real_per_cm": ["44i"]}}, "mechanism": "associative: the centre takes a new group, and the bond breaks afterwards", "lowest_path_found": [{"point": "the reactants' complex", "molecules": "GeSi₂H₈O + F⁻ + 3 H₂O", "free_energy_at_25_C_kJ_per_mol": {"ωB97M-V": 21.9, "PBE0-D3(BJ)": 17.9, "r²SCAN-D4": 15.5, "LC-ωPBE-D3(BJ)": 25.0, "ωB97M-V in C-PCM": 22.1}, "energy_without_thermal_terms_by_ωB97M-V_kJ_per_mol": -48.5, "centre": "Si2", "centre's_charge": 0.75, "centre's_neighbours": [{"atoms": "Si2–H5", "group": "H, which leaves", "length_ang": 1.489, "bond_order": 0.92, "charge": -0.15}, {"atoms": "Si2–O1", "group": "OH", "length_ang": 1.652, "bond_order": 0.79, "charge": -0.95, "hydrogen_bonds_accepted": 0, "angle_from_the_leaving_atom": 106}, {"atoms": "Si2–Si3", "group": "SiH₃", "length_ang": 2.356, "bond_order": 0.95, "charge": 0.33, "angle_from_the_leaving_atom": 109}, {"atoms": "Si2–Ge4", "group": "GeH₃", "length_ang": 2.402, "bond_order": 0.93, "charge": 0.17, "angle_from_the_leaving_atom": 107}]}, {"point": "saddle 1", "what": "Between the two ends of its descents, Si2–F6 forms.", "unstable_mode_per_cm": "97i", "that_mode_mostly_changes": ["Si2–F6"], "free_energy_at_25_C_kJ_per_mol": {"ωB97M-V": 39.4, "PBE0-D3(BJ)": 46.9, "r²SCAN-D4": 36.9, "LC-ωPBE-D3(BJ)": 52.2, "ωB97M-V in C-PCM": 32.0}, "energy_without_thermal_terms_by_ωB97M-V_kJ_per_mol": -33.3, "centre": "Si2", "centre's_charge": 0.84, "centre's_neighbours": [{"atoms": "Si2–H5", "group": "H, which leaves", "length_ang": 1.487, "bond_order": 0.88, "charge": -0.19}, {"atoms": "Si2–O1", "group": "OH", "length_ang": 1.67, "bond_order": 0.75, "charge": -0.92, "hydrogen_bonds_accepted": 0, "angle_from_the_leaving_atom": 117}, {"atoms": "Si2–Si3", "group": "SiH₃", "length_ang": 2.348, "bond_order": 0.94, "charge": 0.34, "angle_from_the_leaving_atom": 116}, {"atoms": "Si2–Ge4", "group": "GeH₃", "length_ang": 2.439, "bond_order": 0.86, "charge": 0.09, "angle_from_the_leaving_atom": 100}, {"atoms": "Si2–F6", "group": "F", "length_ang": 2.206, "bond_order": 0.18, "charge": -0.66, "hydrogen_bonds_accepted": 2, "angle_from_the_leaving_atom": 80}]}, {"point": "intermediate 1", "what": "an adduct", "molecules": "GeSi₂H₈OF⁻ + 3 H₂O", "free_energy_at_25_C_kJ_per_mol": {"ωB97M-V": 23.1, "PBE0-D3(BJ)": 29.1, "r²SCAN-D4": 23.0, "LC-ωPBE-D3(BJ)": 37.0, "ωB97M-V in C-PCM": 16.0}, "energy_without_thermal_terms_by_ωB97M-V_kJ_per_mol": -46.2, "centre": "Si2", "centre's_charge": 0.96, "centre's_neighbours": [{"atoms": "Si2–H5", "group": "H, which leaves", "length_ang": 1.491, "bond_order": 0.86, "charge": -0.2}, {"atoms": "Si2–O1", "group": "OH", "length_ang": 1.708, "bond_order": 0.67, "charge": -0.88, "hydrogen_bonds_accepted": 1, "angle_from_the_leaving_atom": 120}, {"atoms": "Si2–Si3", "group": "SiH₃", "length_ang": 2.351, "bond_order": 0.93, "charge": 0.28, "angle_from_the_leaving_atom": 118}, {"atoms": "Si2–Ge4", "group": "GeH₃", "length_ang": 2.538, "bond_order": 0.73, "charge": -0.01, "angle_from_the_leaving_atom": 91}, {"atoms": "Si2–F6", "group": "F", "length_ang": 1.809, "bond_order": 0.37, "charge": -0.65, "hydrogen_bonds_accepted": 1, "angle_from_the_leaving_atom": 89}]}, {"point": "held point 1", "what": "No lower saddle was found for this part, in which Si2–H5 breaks. In its place this is the structure relaxed with Si2–H5 held apart, from which DFT falls to the bonded side when it's let go.", "force_left_on_that_bond_eV_per_ang": 0.12, "free_energy_at_25_C_kJ_per_mol": {"ωB97M-V": 82.9, "PBE0-D3(BJ)": 82.6, "r²SCAN-D4": 72.3, "LC-ωPBE-D3(BJ)": 95.0, "ωB97M-V in C-PCM": 73.5}, "energy_without_thermal_terms_by_ωB97M-V_kJ_per_mol": 27.3, "centre": "Si2", "centre's_charge": 1.16, "centre's_neighbours": [{"atoms": "Si2–H5", "group": "H, which leaves", "length_ang": 3.016, "bond_order": 0.06, "charge": -0.53}, {"atoms": "Si2–O1", "group": "OH", "length_ang": 1.646, "bond_order": 0.77, "charge": -0.94, "hydrogen_bonds_accepted": 0, "angle_from_the_leaving_atom": 86}, {"atoms": "Si2–Si3", "group": "SiH₃", "length_ang": 2.358, "bond_order": 0.92, "charge": 0.31, "angle_from_the_leaving_atom": 69}, {"atoms": "Si2–Ge4", "group": "GeH₃", "length_ang": 2.4, "bond_order": 0.91, "charge": 0.15, "angle_from_the_leaving_atom": 73}, {"atoms": "Si2–F6", "group": "F", "length_ang": 1.646, "bond_order": 0.58, "charge": -0.6, "hydrogen_bonds_accepted": 0, "angle_from_the_leaving_atom": 173}]}, {"point": "intermediate 2", "what": "an intermediate with the bond broken and a new group on the centre", "molecules": "GeSi₂H₇OF + H⁻ + 3 H₂O", "free_energy_at_25_C_kJ_per_mol": {"ωB97M-V": 82.7, "PBE0-D3(BJ)": 83.1, "r²SCAN-D4": 69.3, "LC-ωPBE-D3(BJ)": 95.0, "ωB97M-V in C-PCM": 72.5}, "energy_without_thermal_terms_by_ωB97M-V_kJ_per_mol": 24.9, "centre": "Si2", "centre's_charge": 1.18, "centre's_neighbours": [{"atoms": "Si2–H5", "group": "H, which leaves", "length_ang": 3.457, "bond_order": 0, "charge": -0.52}, {"atoms": "Si2–O1", "group": "OH", "length_ang": 1.63, "bond_order": 0.82, "charge": -0.96, "hydrogen_bonds_accepted": 0, "angle_from_the_leaving_atom": 35}, {"atoms": "Si2–Si3", "group": "SiH₃", "length_ang": 2.361, "bond_order": 0.91, "charge": 0.31, "angle_from_the_leaving_atom": 96}, {"atoms": "Si2–Ge4", "group": "GeH₃", "length_ang": 2.403, "bond_order": 0.9, "charge": 0.15, "angle_from_the_leaving_atom": 97}, {"atoms": "Si2–F6", "group": "F", "length_ang": 1.65, "bond_order": 0.58, "charge": -0.6, "hydrogen_bonds_accepted": 0, "angle_from_the_leaving_atom": 139}]}, {"point": "saddle 2", "what": "Between the two ends of its descents, H10 moves from O1 to O9 and H22 moves from O9 to H5.", "unstable_mode_per_cm": "1219i", "that_mode_mostly_changes": ["H5–H22", "O9–H22"], "free_energy_at_25_C_kJ_per_mol": {"ωB97M-V": 83.9, "PBE0-D3(BJ)": 78.5, "r²SCAN-D4": 63.5, "LC-ωPBE-D3(BJ)": 92.2, "ωB97M-V in C-PCM": 75.1}, "energy_without_thermal_terms_by_ωB97M-V_kJ_per_mol": 36.5, "centre": "Si2", "centre's_charge": 1.15, "centre's_neighbours": [{"atoms": "Si2–H5", "group": "H, which leaves", "length_ang": 4.335, "bond_order": 0, "charge": -0.48}, {"atoms": "Si2–O1", "group": "OH", "length_ang": 1.629, "bond_order": 0.83, "charge": -0.93, "hydrogen_bonds_accepted": 1, "angle_from_the_leaving_atom": 58}, {"atoms": "Si2–Si3", "group": "SiH₃", "length_ang": 2.36, "bond_order": 0.93, "charge": 0.31, "angle_from_the_leaving_atom": 59}, {"atoms": "Si2–Ge4", "group": "GeH₃", "length_ang": 2.396, "bond_order": 0.93, "charge": 0.16, "angle_from_the_leaving_atom": 116}, {"atoms": "Si2–F6", "group": "F", "length_ang": 1.647, "bond_order": 0.58, "charge": -0.6, "hydrogen_bonds_accepted": 0, "angle_from_the_leaving_atom": 137}], "other_changing_bonds": [{"atoms": "O1–H10", "length_ang": 1.05, "bond_order": 0.61}, {"atoms": "H5–H22", "length_ang": 1.088, "bond_order": 0.45}, {"atoms": "O9–H10", "length_ang": 1.466, "bond_order": 0.23}, {"atoms": "O9–H22", "length_ang": 1.175, "bond_order": 0.46}]}, {"point": "the products' complex", "molecules": "GeSi₂H₆OF⁻ + H₂ + 3 H₂O", "free_energy_at_25_C_kJ_per_mol": {"ωB97M-V": -41.0, "PBE0-D3(BJ)": -33.9, "r²SCAN-D4": -49.7, "LC-ωPBE-D3(BJ)": -30.3, "ωB97M-V in C-PCM": -47.7}, "energy_without_thermal_terms_by_ωB97M-V_kJ_per_mol": -83.8, "centre": "Si2", "centre's_charge": 1.18, "centre's_neighbours": [{"atoms": "Si2–H5", "group": "H₂, which leaves", "length_ang": 3.593, "bond_order": 0, "charge": -0.0}, {"atoms": "Si2–O1", "group": "O", "length_ang": 1.589, "bond_order": 1.0, "charge": -1.07, "hydrogen_bonds_accepted": 2}, {"atoms": "Si2–Si3", "group": "SiH₃", "length_ang": 2.365, "bond_order": 0.9, "charge": 0.28}, {"atoms": "Si2–Ge4", "group": "GeH₃", "length_ang": 2.41, "bond_order": 0.88, "charge": 0.1}, {"atoms": "Si2–F6", "group": "F", "length_ang": 1.66, "bond_order": 0.56, "charge": -0.61, "hydrogen_bonds_accepted": 0}]}], "barrier": {"at_25_C_kJ_per_mol": {"ωB97M-V": 83.9, "PBE0-D3(BJ)": 83.1, "r²SCAN-D4": 72.3, "LC-ωPBE-D3(BJ)": 95.0, "ωB97M-V in C-PCM": 75.1}, "range_over_the_methods_kJ_per_mol": 22.7, "that_range_as_percent_of_ωB97M-V's_barrier": 27, "by_ωB97M-V_it_runs": "from the separate reactants to saddle 2", "its_parts_by_ωB97M-V_kJ_per_mol": {"energy_in_a_vacuum": -36.6, "the_continuum": 73.1, "zero_point_energy": -10.1, "thermal_enthalpy": -2.9, "minus_T_times_entropy": 60.3}, "the_same_rise_by_the_structures'_B3LYP-D4_kJ_per_mol": 91.6}, "rates": [{"celsius": 25, "barrier_by_ωB97M-V_kJ_per_mol": 83.9, "log10_of_the_rate_per_second_with_1_mol_per_L_of_etchant": {"ωB97M-V": -1.9, "PBE0-D3(BJ)": -1.8, "r²SCAN-D4": 0.1, "LC-ωPBE-D3(BJ)": -3.9, "ωB97M-V in C-PCM": -0.4}, "log10_of_the_dilute_rate_constant_from_the_separate_reactants_by_ωB97M-V_L_per_mol_s": -1.9}, {"celsius": 80, "barrier_by_ωB97M-V_kJ_per_mol": 94.8, "log10_of_the_rate_per_second_with_1_mol_per_L_of_etchant": {"ωB97M-V": -1.2, "PBE0-D3(BJ)": -1.0, "r²SCAN-D4": 0.6, "LC-ωPBE-D3(BJ)": -2.8, "ωB97M-V in C-PCM": 0.1}}], "another_path": {"mechanism": "associative: the centre takes a new group, and the bond breaks afterwards", "points": ["the reactants' complex", "saddle 1", "intermediate 1", {"point": "saddle 3", "what": "Between the two ends of its descents, Si2–H5 breaks, H10 moves from O1 to O7 and H18 moves from O7 to H5.", "unstable_mode_per_cm": "901i", "that_mode_mostly_changes": ["O7–H18", "H5–H18"], "free_energy_at_25_C_kJ_per_mol": {"ωB97M-V": 85.8, "PBE0-D3(BJ)": 79.1, "r²SCAN-D4": 64.6, "LC-ωPBE-D3(BJ)": 93.4, "ωB97M-V in C-PCM": 75.6}, "energy_without_thermal_terms_by_ωB97M-V_kJ_per_mol": 25.3, "centre": "Si2", "centre's_charge": 1.08, "centre's_neighbours": [{"atoms": "Si2–H5", "group": "H₂, which leaves", "length_ang": 2.082, "bond_order": 0.21, "charge": -0.31}, {"atoms": "Si2–O1", "group": "OH", "length_ang": 1.667, "bond_order": 0.74, "charge": -0.91, "hydrogen_bonds_accepted": 1, "angle_from_the_leaving_atom": 87}, {"atoms": "Si2–Si3", "group": "SiH₃", "length_ang": 2.342, "bond_order": 0.93, "charge": 0.34, "angle_from_the_leaving_atom": 74}, {"atoms": "Si2–Ge4", "group": "GeH₃", "length_ang": 2.393, "bond_order": 0.91, "charge": 0.15, "angle_from_the_leaving_atom": 78}, {"atoms": "Si2–F6", "group": "F", "length_ang": 1.678, "bond_order": 0.52, "charge": -0.63, "hydrogen_bonds_accepted": 0, "angle_from_the_leaving_atom": 176}], "other_changing_bonds": [{"atoms": "H5–H18", "length_ang": 0.995, "bond_order": 0.47}, {"atoms": "O7–H18", "length_ang": 1.267, "bond_order": 0.39}]}, "the products' complex"], "barrier_at_25_C_kJ_per_mol": {"ωB97M-V": 85.8, "PBE0-D3(BJ)": 79.1, "r²SCAN-D4": 64.6, "LC-ωPBE-D3(BJ)": 93.4, "ωB97M-V in C-PCM": 75.6}}, "net_reaction": {"about": "That bond's reaction with the neutral reagent, between separate molecules in the continuum with no explicit water, each at 1 mol/L but for water, which is pure. Against eight measured equilibria, ωB97M-V's net reactions are 28 kJ/mol (109%) too favourable for the four in which HF replaces a borate's OH, and 6 (47%) off on average for the rest. Against the NBS tables (Wagman et al., J. Phys. Chem. Ref. Data 11, Suppl. 2, 1982), ωB97M-V in SMD hydrates a lone HF 14 kJ/mol (43%) too weakly, and a water 4 kJ/mol (16%) too strongly, which by itself makes the side with HF too high.", "smiles": "F + O[SiH]([SiH3])[GeH3] >> O[Si](F)([SiH3])[GeH3] + [H][H]", "free_energy_at_25_C_kJ_per_mol": {"ωB97M-V": -109.3, "PBE0-D3(BJ)": -98.3, "r²SCAN-D4": -113.9, "LC-ωPBE-D3(BJ)": -103.5, "CCSD(T)": -106.7, "ωB97M-V in C-PCM": -113.2}, "energy_without_thermal_terms_by_ωB97M-V_kJ_per_mol": -105.3}, "starts_in_the_search": 9611, "series": ["Si(SiH₃)(OH)R–H, in which what changes is the group R on the centre", "Si(GeH₃)(SiH₃)(OH)–H with each etchant"], "structures_ang": {"the separate cluster": ["O -0.870 0.251 2.010", "Si 0.245 -0.109 0.812", "Si 0.818 1.804 -0.434", "Ge -0.546 -1.853 -0.632", "H -1.740 0.580 1.734", "H 1.436 -0.590 1.557", "H 1.829 1.445 -1.465", "H 1.385 2.869 0.438", "H -0.383 2.350 -1.122", "H -1.833 -1.417 -1.363", "H -0.860 -3.142 0.160", "H 0.521 -2.188 -1.696"], "the reactants' complex": ["O -2.222 -0.587 0.541", "Si -0.991 -1.408 1.276", "Si 0.769 -1.945 -0.194", "Ge -0.078 -0.218 3.153", "H -1.582 -2.671 1.799", "F -1.602 1.272 -1.026", "O 0.517 2.368 0.011", "O 1.909 1.680 -2.343", "O -0.452 0.372 -3.176", "H -1.983 0.173 -0.088", "H 0.263 -2.455 -1.499", "H 1.627 -0.762 -0.461", "H 1.621 -3.001 0.422", "H 0.858 -1.133 3.975", "H -1.181 0.301 4.103", "H 0.760 1.005 2.714", "H -0.319 1.955 -0.343", "H 0.730 1.858 0.808", "H 1.550 1.950 -1.469", "H 1.164 1.170 -2.732", "H -0.424 -0.595 -3.115", "H -0.935 0.673 -2.355"], "saddle 1": ["O 0.505 0.895 0.970", "Si -0.327 1.006 -0.473", "Si -2.320 -0.204 -0.748", "Ge -1.164 3.270 -0.124", "H 0.478 1.228 -1.704", "F 0.386 -1.049 -0.839", "O 0.069 -2.924 0.954", "O 2.144 -1.250 1.861", "O 2.987 -1.286 -0.834", "H 1.018 0.082 1.176", "H -3.538 0.654 -0.653", "H -2.448 -1.239 0.316", "H -2.390 -0.895 -2.065", "H -0.081 4.368 0.100", "H -2.001 3.788 -1.331", "H -2.121 3.417 1.095", "H -0.784 -2.786 1.390", "H 0.103 -2.235 0.236", "H 1.454 -1.939 1.740", "H 2.643 -1.281 1.016", "H 2.006 -1.162 -0.938", "H 3.381 -0.458 -1.146"], "intermediate 1": ["O -1.427 -0.636 -0.756", "Si -0.076 0.105 -1.494", "Si 1.721 0.940 -0.228", "Ge 1.015 -2.183 -1.610", "H -0.012 0.227 -2.979", "F -0.962 1.681 -1.432", "O -0.875 -1.777 1.681", "O -1.623 2.628 1.012", "O -0.703 0.759 2.916", "H -2.156 -0.018 -0.584", "H 1.930 0.110 0.991", "H 2.965 0.805 -1.043", "H 1.647 2.362 0.220", "H 2.378 -2.226 -2.383", "H 1.374 -2.915 -0.270", "H 0.178 -3.275 -2.362", "H -0.011 -2.203 1.568", "H -1.094 -1.436 0.780", "H -1.141 3.457 1.150", "H -1.379 2.344 0.103", "H -1.014 1.380 2.222", "H -0.735 -0.129 2.497"], "held point 1": ["O 1.741 0.722 1.445", "Si 0.918 -0.670 1.752", "Si -1.419 -0.361 1.793", "Ge 1.722 -2.532 0.468", "H -0.167 -0.376 -1.047", "F 1.365 -0.975 3.307", "O 1.200 1.580 -1.034", "O -2.237 0.531 -2.046", "O -1.055 3.084 -1.846", "H 1.630 1.121 0.538", "H -1.797 0.952 1.212", "H -2.117 -1.446 1.057", "H -1.910 -0.387 3.203", "H 2.612 -3.459 1.333", "H 0.555 -3.382 -0.072", "H 2.572 -2.058 -0.728", "H 1.914 1.457 -1.680", "H 0.614 0.723 -1.112", "H -2.946 0.362 -1.407", "H -1.409 0.125 -1.621", "H -1.597 2.270 -1.947", "H -0.188 2.720 -1.567"], "intermediate 2": ["O -0.453 1.936 -0.900", "Si 0.015 0.694 -1.846", "Si 1.878 -0.489 -1.006", "Ge -1.811 -0.681 -2.588", "H -1.308 1.546 1.231", "F 0.562 1.441 -3.212", "O -0.976 -0.938 0.616", "O 0.655 1.374 2.766", "O 0.920 -1.359 2.699", "H -0.840 1.762 0.076", "H 1.604 -1.947 -0.924", "H 3.056 -0.302 -1.901", "H 2.254 0.007 0.342", "H -3.072 -0.446 -1.730", "H -2.186 -0.375 -4.058", "H -1.455 -2.181 -2.508", "H -0.328 -1.229 1.292", "H -1.191 -0.012 0.899", "H -0.124 1.485 2.136", "H 1.399 1.797 2.309", "H 0.520 -1.709 3.509", "H 0.879 -0.374 2.799"], "saddle 2": ["O -0.662 1.132 -0.920", "Si 0.327 0.034 -1.606", "Si 2.357 -0.268 -0.440", "Ge -0.889 -1.994 -1.986", "H 0.772 1.277 2.523", "F 0.753 0.600 -3.093", "O -0.617 -0.815 2.378", "O -2.698 0.033 0.712", "O 0.256 2.687 0.830", "H -0.289 1.810 -0.210", "H 2.116 -1.064 0.790", "H 3.299 -1.023 -1.311", "H 2.985 1.027 -0.069", "H -0.133 -2.912 -2.970", "H -1.064 -2.758 -0.658", "H -2.288 -1.703 -2.568", "H -0.076 -1.446 1.879", "H -0.049 0.008 2.431", "H -2.033 -0.315 1.348", "H -2.133 0.472 0.044", "H -0.450 3.254 1.176", "H 0.515 1.963 1.719"], "the products' complex": ["O -1.096 -0.190 -0.741", "Si 0.090 0.451 -1.582", "Si 0.644 2.649 -0.910", "Ge 2.035 -0.971 -1.666", "H 1.226 0.046 1.803", "F -0.341 0.618 -3.176", "O -2.103 -1.534 2.642", "O -0.778 -2.562 0.376", "O -2.259 0.955 1.326", "H 0.704 -0.145 2.322", "H 1.699 3.244 -1.778", "H -0.542 3.551 -0.951", "H 1.160 2.646 0.487", "H 2.588 -1.247 -0.249", "H 3.194 -0.355 -2.486", "H 1.715 -2.347 -2.299", "H -2.204 -0.623 2.286", "H -1.618 -1.995 1.921", "H 0.174 -2.665 0.524", "H -0.871 -1.670 -0.082", "H -1.795 0.570 0.520", "H -1.623 1.574 1.713"], "saddle 3": ["O -1.411 0.711 0.016", "Si -1.046 -0.866 0.414", "Si -1.721 -2.516 -1.104", "Ge 1.020 -1.206 1.573", "H 0.338 -0.828 -1.142", "F -2.161 -1.005 1.659", "O 0.473 1.347 -1.718", "O 1.943 2.715 0.036", "O -0.261 2.623 1.797", "H -0.848 1.092 -0.714", "H -0.605 -3.480 -1.306", "H -2.048 -1.902 -2.420", "H -2.916 -3.301 -0.674", "H 0.862 -1.378 3.106", "H 1.999 -0.033 1.344", "H 1.709 -2.484 1.042", "H 0.408 1.422 -2.682", "H 0.462 0.106 -1.462", "H 2.583 2.074 0.381", "H 1.457 2.222 -0.685", "H 0.553 2.711 1.250", "H -0.792 1.976 1.289"]}, "run_times": ["search by a learned potential (OrbMol-v2) plus a model of solvation, 4 runs (10 to 22 atoms): 18 to 1,419 s each on 16 vCPUs (AMD EPYC, Intel Xeon).", "convergence of saddles, with the descents to their ends, by B3LYP-D4 in C-PCM water, in PySCF, 4 runs (22 atoms): 391 to 574 s each on 8 vCPUs (AMD EPYC, Intel Xeon).", "relaxation of the lowest candidates by B3LYP-D4 in C-PCM water, in PySCF, 4 runs (22 atoms): 228 to 384 s each on 8 vCPUs (AMD EPYC, Intel Xeon).", "vibrations by B3LYP-D4 in C-PCM water, in PySCF, 8 runs (22 atoms): 391 to 552 s each on 16 vCPUs (AMD EPYC, Intel Xeon).", "def2-TZVPD single points in PySCF, in four functionals in SMD water, and in ωB97M-V also in C-PCM and a vacuum, 13 runs (2 to 22 atoms): 5 to 603 s each on 4 vCPUs (AMD EPYC, Intel Xeon).", "relaxation of the lowest candidates by B3LYP-D4 in C-PCM water, in PySCF, 5 runs (2 to 12 atoms): 12 to 149 s each on 4 vCPUs (AMD EPYC, Intel Xeon).", "vibrations by B3LYP-D4 in C-PCM water, in PySCF, 5 runs (2 to 12 atoms): 4 to 265 s each on 4 vCPUs (AMD EPYC, Intel Xeon).", "search by a learned potential (OrbMol-v2) plus a model of solvation, 2 runs (2 atoms): 11 to 13 s each on 4 vCPUs (AMD EPYC)."]}